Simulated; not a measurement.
{"formula": "BaCu2ZrSe4", "space_group": "I222", "property": "relaxed structure and formation energy", "method": {"name": "r²SCAN+rVV10", "program": "dft"}, "notes": ["A learned potential took the relaxation's first steps, and DFT finished it. No distortion of lower symmetry was looked for, except any that an order of spins or orbitals brings, so the crystal may be unstable against one.", "The hull is built from a list of measured and predicted phases of these elements, in the same method. Most of those were relaxed by a learned potential and then loosely by DFT, which in a few left the potential's cell as it was.", "In our tests the cohesive energies of 22 transition metals missed by 0.4 eV per atom on average, and a compound carries its elements' errors in proportion.", "The formation energy is relative to bcc Ba, fcc Cu, ω-Zr (lower in r²SCAN+rVV10 than its usual form) and trigonal Se.", "r²SCAN+rVV10 puts Cu's and Ag's filled d levels too high, so such a compound's gap is typically 0.6 to 1.1 eV too narrow, and can close."], "values": {"formation_energy_eV_per_atom": -1.159, "energy_above_hull_meV_per_atom": 136, "cohesive_energy_eV_per_atom": 4.57, "band_gap_eV": 1.19, "gap_is_direct": false, "least_direct_gap_eV": 1.37, "density_g_per_cm3": 5.27, "volume_Å3_per_atom": 26.46, "magnetic_order": "none", "dimensions_of_bonding": 3, "is_polar": false, "nearest_neighbours_Å": {"Cu–Se": 2.3, "Zr–Se": 2.55, "Ba–Se": 3.37}, "neighbours": {"Ba": "8 Se (4 at 3.37 and 4 at 3.41 Å)", "Cu": "4 Se (2 at 2.30 and 2 at 3.20 Å) and 1 Cu at 2.45 Å [CuSe₄, all to one side, with angles of 79, 94, 124 and 165°; 2 more Se at 3.58 Å]", "Zr": "4 Se at 2.55 Å [ZrSe₄ tetrahedron]", "Se": "2 Cu at 2.30 and 3.20 Å, 1 Zr at 2.55 Å and 2 Ba at 3.37 and 3.41 Å"}, "shortest_distances_of_other_pairs_Å": {"Cu–Zr": 3.43}, "lowest_mixture_of_other_formulas": [{"formula": "Ba2Cu2ZrSe5", "space_group": "C2/m", "share_of_atoms": 0.625, "formation_energy_eV_per_atom": -1.534, "structure_is_by_analogy": true}, {"formula": "Cu2ZrSe3", "space_group": "C2/m", "share_of_atoms": 0.375, "formation_energy_eV_per_atom": -0.879, "structure_is_by_analogy": true}], "energy_above_that_mixture_meV_per_atom": 130}, "structure": {"cell": {"a": 6.406, "b": 7.742, "c": 8.536}, "sites": [["Ba", "2a", 0, 0, 0], ["Cu", "4j", 0, 0.5, 0.1436], ["Zr", "2c", 0, 0, 0.5], ["Se", "8k", 0.2242, 0.1869, 0.3208]], "relaxed_in": "r²SCAN+rVV10", "before_relaxation": {"source": "a calculated one from the Alexandria database", "space_group": "I222", "cell": {"a": 6.433, "b": 7.939, "c": 8.702}, "sites": [["Ba", "2a", 0, 0, 0], ["Cu", "4j", 0, 0.5, 0.143], ["Zr", "2c", 0, 0, 0.5], ["Se", "8k", 0.2234, 0.1845, 0.3221]]}}, "notes_on_the_results": {"notes": ["Through its 8 Se, Ba shares edges with 8 Cu and 2 Zr, and corners with 8 Ba and 4 Zr. Through its 4 Se, Cu shares edges with 4 Ba, and corners with 4 Cu (Cu–Se–Cu 152°) and 4 Zr. Through its 4 Se, Zr shares edges with 2 Ba, and corners with 4 Ba and 8 Cu.", "The crystal lies 136 meV per atom above another structure of this formula, one from our own calculations in space group C2/m. That structure has a formation energy of −1.294 eV per atom and 23.4 Å³ per atom, and is listed with 8 atoms in its primitive cell. On its own mesh of k-points, that structure's gap is 0.2 eV in r²SCAN+rVV10 (a full calculation, which looks between those k-points, may find it up to 1 eV narrower, or closed).", "No moments survive from a start with parallel spins.", "The band gap is indirect, from the zone-boundary point k = (0, 0, 1) to a point near k = (0.67, 0, 0). The least direct gap lies at the zone-boundary point k = (0, 0, 1). Here k is in the reciprocal axes of the conventional cell."], "on_the_method": {"known_error": "On compounds with a large volume per atom in our tests, it missed measured formation enthalpies by 0.06 eV per atom and volumes by 1.7% on average. Its competing phases and elements may have used any of our builds. Put on one zero, their energies agreed within 0.13 meV per atom in nine of ten, but about one magnetic run in fifty ended in another state."}}, "run_times": {"relaxation_and_ground_state": ["The learned potential PET-MAD, first guess at the structure, which DFT may not use (8 atoms): 11 s on 4 vCPUs (AMD EPYC).", "r²SCAN+rVV10 single point, 2 runs (8 atoms): 14 s (45 k-points, spin-polarised) and 18 s (192 k-points) on 4 vCPUs (AMD EPYC).", "r²SCAN+rVV10 relaxation (8 atoms, 45 k-points, 5 steps): 17 s on 4 vCPUs (AMD EPYC).", "r²SCAN+rVV10 single point with band energies, 2 runs (8 atoms, 45 k-points): 16 s (bands at 25 k-points) and 27 s (bands at 52 k-points) on 4 vCPUs (AMD EPYC).", "Together these used 6.9 vCPU-minutes."]}}